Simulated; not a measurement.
{"formula": "Na2TiSe3", "space_group": "C2/m", "property": "band gap", "method": {"name": "HSE06, without phonons or spin–orbit coupling, but for the values that name the coupling", "program": "dft", "known_error": "In our tests on 150 semiconductors to which it gave 1 to 4 eV, HSE06 missed the measured gap by 0.3 eV on average, and was up to about 1 eV too narrow in ionic ones."}, "notes": ["In our tests on 16 gaps under 4 eV, HSE06 with the coupling was 0.2 eV narrower than measured on average, and it can be 1 eV narrower in an ionic crystal.", "Coordinates of k are in the reciprocal axes of the conventional cell."], "structure": {"cell": {"a": 6.75, "b": 11.73, "c": 7.187, "beta": 108.7}, "sites": [["Na", "2a", 0, 0, 0], ["Na", "2d", 0, 0.5, 0.5], ["Na", "4g", 0, 0.3464, 0], ["Ti", "4h", 0, 0.1703, 0.5], ["Se", "4i", 0.2024, 0, 0.7122], ["Se", "8j", 0.2416, 0.1854, 0.2839]], "relaxed_in": "r²SCAN", "starting_structure": "a calculated one from the Alexandria database"}, "values": {"band_gap_eV": 1.58, "gap_type": "indirect", "valence_top_at": "Γ", "conduction_bottom_at": "zone-boundary point k = (0, 1, 0)", "least_direct_gap_eV": 1.8, "least_direct_gap_at": "Γ", "band_gap_with_spin_orbit_eV": 1.5}, "ground_state": {"method": "r²SCAN", "program": "dft", "energy_above_hull_meV_per_atom": 0, "band_gap_eV": 0.97, "magnetic_order": "none"}, "notes_on_the_results": {"notes": ["The gap with spin–orbit coupling is HSE06's, less the 0.08 eV that the coupling takes from the gap in r²SCAN on this structure."]}, "run_times": {"this_property": ["HSE06 single point with band energies (12 atoms, 4×4×4 k-mesh, bands at 3 k-points): 22 s on 16 vCPUs (AMD EPYC).", "r²SCAN+SOC single point with band energies (12 atoms, 4×4×4 k-mesh, with a search for the band edges over many further k-points): 10 s on 16 vCPUs (AMD EPYC).", "Together these used 8.5 vCPU-minutes.", "Of these, the runs added for a study of the band edges with spin–orbit coupling (methods run: r²SCAN+SOC) used 2.7 vCPU-minutes.", "A calculation may also rest on runs that weren't added for it."]}}